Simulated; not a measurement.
{"material": "amorphous Ga₂Zr₂O₇ on 4H-SiC", "family": "amorphous insulators on GaN and silicon carbide", "design": {"channel": "4H-SiC", "host": "Zr", "guest": "Ga", "share": 0.5, "nitrogen": 0}, "what": "one periodic stack of amorphous Ga₂Zr₂O₇ and 4H-SiC(0001), with two interfaces", "formula": "Ga18Zr18C120H24O75Si120", "method": "Quenched from the melt with the learned potential PET-MAD, and partly relaxed in r²SCAN with the channel's inner planes held. The barriers use this stack's line-up, HSE06 edges for the channel, and dielectric-dependent PBE0 edges for the vibrating glass. The channel is two mirrored halves, whose backs are capped with hydrogen and face each other across a gap.", "check_against_measurements": {"summary": "Barriers for holes were compared with 18 photoemission values from three groups, mostly of simple oxides on GaN. A change of insulator within one group's values was 0.63 eV off, against 1.03 eV for predicting no change, but among the metal oxides alone it was hardly better than predicting no change. Barriers for electrons failed the same check (1.6 eV off, no better than no change), and oxynitrides, the interface's own dipole and the other properties are unchecked.", "properties": {"barrier for holes": {"bar": "missed, with an error in a change of 0.63 eV, where 0.5 was allowed and predicting no change gives 1.03", "least_change_taken_as_resolved": "0.65 eV"}}, "failed": {"barrier for electrons": "an error in a change of 1.63 eV, against a bar of 0.50 and 1.60 for predicting no change"}}, "known_limit": "Against 12 measured cases on GaN and SiC, ten of this method's conduction edges were within about 0.8 eV, as often high as low. MgO's was about 3 eV too low, and that of an oxide of Al and Ti 1.5 eV too high. So a change in the barrier for electrons between insulators was no better than predicting none.", "caveats": ["By our own rule, a cell is partly crystallised if its cations' strongest Bragg peak is over half a perfect crystal's. Glassy ones have 0.15 to 0.4 of it, and some lie between.", "The hybrid's gaps of these glasses can miss those of real films by about 2 eV either way. Silica's is 9.9 eV against a measured 8.9 (Afanas'ev and Stesmans, 2000), and MgO's barriers on GaN are 2.3 eV for holes and 0.1 for electrons, against a measured 1.2 and 2.8 (Supardan and colleagues, 2019)."], "quench_ps": 13.8, "partly_crystallised": false, "strongest_bragg_peak_of_the_cations": 0.186, "barriers_ev": {"electrons": -0.144, "holes": 2.655}, "r2scan_gap_at_one_k_point_ev": 2.721, "largest_force_left_ev_angstrom": 0.059, "structure_from_learned_potential": {"lattice_angstrom": [[9.228, 5.328, 0.0], [-9.228, 5.328, 0.0], [0.0, 0.0, 43.698]], "sites_fractional": [["Si", 0.9978, 0.4992, 0.627], ["Si", 0.1589, 0.8291, 0.6275], ["Si", 0.996, 0.9965, 0.6285], ["Si", 0.1675, 0.3348, 0.6293], ["Si", 0.3285, 0.6675, 0.6253], ["Si", 0.3302, 0.163, 0.6289], ["Si", 0.4987, 0.4983, 0.6271], ["Si", 0.6584, 0.8292, 0.6293], ["Si", 0.4974, 0.9982, 0.6255], ["Si", 0.6668, 0.3324, 0.6255], ["Si", 0.8289, 0.6629, 0.6277], ["Si", 0.8341, 0.1663, 0.6277], ["C", 0.1614, 0.6653, 0.6119], ["C", 0.3287, 0.9967, 0.6133], ["C", 0.1637, 0.1652, 0.6144], ["C", 0.332, 0.499, 0.6132], ["C", 0.4982, 0.8324, 0.6119], ["C", 0.4973, 0.3302, 0.6131], ["C", 0.6643, 0.6663, 0.6135], ["C", 0.8289, 0.9966, 0.6144], ["C", 0.6673, 0.1659, 0.6124], ["C", 0.8317, 0.4996, 0.6122], ["C", 0.9942, 0.831, 0.6129], ["C", 0.0001, 0.3324, 0.6135], ["Si", 0.1655, 0.6666, 0.5693], ["Si", 0.332, 0.9993, 0.5699], ["Si", 0.1661, 0.1664, 0.5705], ["Si", 0.3328, 0.4992, 0.5698], ["Si", 0.5002, 0.8332, 0.5693], ["Si", 0.4991, 0.3326, 0.5697], ["Si", 0.6664, 0.667, 0.57], ["Si", 0.8323, 0.999, 0.5703], ["Si", 0.6672, 0.1667, 0.5693], ["Si", 0.8333, 0.5004, 0.5694], ["Si", 0.9988, 0.833, 0.5698], ["Si", 0.0003, 0.3331, 0.57], ["C", 0.1667, 0.5, 0.5552], ["C", 0.3333, 0.8333, 0.5552], ["C", 0.1667, 1.0, 0.5552], ["C", 0.3333, 0.3333, 0.5552], ["C", 0.5, 0.6667, 0.5552], ["C", 0.5, 0.1667, 0.5552], ["C", 0.6667, 0.5, 0.5552], ["C", 0.8333, 0.8333, 0.5552], ["C", 0.6667, 1.0, 0.5552], ["C", 0.8333, 0.3333, 0.5552], ["C", 0.0, 0.6667, 0.5552], ["C", 0.0, 0.1667, 0.5552], ["Si", 0.1667, 0.5, 0.5119], ["Si", 0.3333, 0.8333, 0.5119], ["Si", 0.1667, 1.0, 0.5119], ["Si", 0.3333, 0.3333, 0.5119], ["Si", 0.5, 0.6667, 0.5119], ["Si", 0.5, 0.1667, 0.5119], ["Si", 0.6667, 0.5, 0.5119], ["Si", 0.8333, 0.8333, 0.5119], ["Si", 0.6667, 1.0, 0.5119], ["Si", 0.8333, 0.3333, 0.5119], ["Si", 0.0, 0.6667, 0.5119], ["Si", 0.0, 0.1667, 0.5119], ["C", 0.1667, 0.6667, 0.4975], ["C", 0.3333, 0.0, 0.4975], ["C", 0.1667, 0.1667, 0.4975], ["C", 0.3333, 0.5, 0.4975], ["C", 0.5, 0.8333, 0.4975], ["C", 0.5, 0.3333, 0.4975], ["C", 0.6667, 0.6667, 0.4975], ["C", 0.8333, 0.0, 0.4975], ["C", 0.6667, 0.1667, 0.4975], ["C", 0.8333, 0.5, 0.4975], ["C", 0.0, 0.8333, 0.4975], ["C", 0.0, 0.3333, 0.4975], ["Si", 0.1667, 0.6667, 0.4543], ["Si", 0.3333, 0.0, 0.4543], ["Si", 0.1667, 0.1667, 0.4543], ["Si", 0.3333, 0.5, 0.4543], ["Si", 0.5, 0.8333, 0.4543], ["Si", 0.5, 0.3333, 0.4543], ["Si", 0.6667, 0.6667, 0.4543], ["Si", 0.8333, 0.0, 0.4543], ["Si", 0.6667, 0.1667, 0.4543], ["Si", 0.8333, 0.5, 0.4543], ["Si", 0.0, 0.8333, 0.4543], ["Si", 0.0, 0.3333, 0.4543], ["C", 1.0, 0.5, 0.44], ["C", 0.1667, 0.8333, 0.44], ["C", 0.0, 0.0, 0.44], ["C", 0.1667, 0.3333, 0.44], ["C", 0.3333, 0.6667, 0.44], ["C", 0.3333, 0.1667, 0.44], ["C", 0.5, 0.5, 0.44], ["C", 0.6667, 0.8333, 0.44], ["C", 0.5, 1.0, 0.44], ["C", 0.6667, 0.3333, 0.44], ["C", 0.8333, 0.6667, 0.44], ["C", 0.8333, 0.1667, 0.44], ["Si", 1.0, 0.5, 0.3966], ["Si", 0.1667, 0.8333, 0.3966], ["Si", 0.0, 0.0, 0.3966], ["Si", 0.1667, 0.3333, 0.3966], ["Si", 0.3333, 0.6667, 0.3966], ["Si", 0.3333, 0.1667, 0.3966], ["Si", 0.5, 0.5, 0.3966], ["Si", 0.6667, 0.8333, 0.3966], ["Si", 0.5, 1.0, 0.3966], ["Si", 0.6667, 0.3333, 0.3966], ["Si", 0.8333, 0.6667, 0.3966], ["Si", 0.8333, 0.1667, 0.3966], ["C", 0.1667, 0.6667, 0.3822], ["C", 0.3333, 0.0, 0.3822], ["C", 0.1667, 0.1667, 0.3822], ["C", 0.3333, 0.5, 0.3822], ["C", 0.5, 0.8333, 0.3822], ["C", 0.5, 0.3333, 0.3822], ["C", 0.6667, 0.6667, 0.3822], ["C", 0.8333, 0.0, 0.3822], ["C", 0.6667, 0.1667, 0.3822], ["C", 0.8333, 0.5, 0.3822], ["C", 0.0, 0.8333, 0.3822], ["C", 0.0, 0.3333, 0.3822], ["H", 0.1667, 0.6667, 0.3577], ["H", 0.3333, 0.0, 0.3577], ["H", 0.1667, 0.1667, 0.3577], ["H", 0.3333, 0.5, 0.3577], ["H", 0.5, 0.8333, 0.3577], ["H", 0.5, 0.3333, 0.3577], ["H", 0.6667, 0.6667, 0.3577], ["H", 0.8333, 0.0, 0.3577], ["H", 0.6667, 0.1667, 0.3577], ["H", 0.8333, 0.5, 0.3577], ["H", 0.0, 0.8333, 0.3577], ["H", 0.0, 0.3333, 0.3577], ["Si", 0.9999, 0.5007, 0.0002], ["Si", 0.1668, 0.8378, 0.9994], ["Si", 0.9991, 0.0034, 0.0014], ["Si", 0.1689, 0.3419, 0.9986], ["Si", 0.336, 0.6705, 0.9989], ["Si", 0.3365, 0.1726, 0.0013], ["Si", 0.4989, 0.5013, 0.9987], ["Si", 0.6686, 0.8365, 0.9992], ["Si", 0.4985, 0.999, 0.9987], ["Si", 0.6645, 0.3376, 0.9989], ["Si", 0.8354, 0.6704, 0.0003], ["Si", 0.8362, 0.1683, 0.9995], ["C", 0.1674, 0.6698, 0.0131], ["C", 0.3344, 0.0034, 0.0143], ["C", 0.1678, 0.1724, 0.0137], ["C", 0.3347, 0.5037, 0.014], ["C", 0.5014, 0.8354, 0.014], ["C", 0.5009, 0.3375, 0.0146], ["C", 0.6661, 0.6678, 0.0133], ["C", 0.8332, 0.0021, 0.015], ["C", 0.6668, 0.1691, 0.0123], ["C", 0.8334, 0.5012, 0.0143], ["C", 0.001, 0.8371, 0.0148], ["C", 0.0013, 0.3355, 0.0143], ["Si", 0.1669, 0.6673, 0.057], ["Si", 0.3336, 0.0004, 0.0575], ["Si", 0.1669, 0.1681, 0.0574], ["Si", 0.3336, 0.5007, 0.0572], ["Si", 0.5002, 0.8335, 0.0572], ["Si", 0.5004, 0.3343, 0.0577], ["Si", 0.6661, 0.6667, 0.057], ["Si", 0.833, 0.0002, 0.0578], ["Si", 0.6666, 0.1671, 0.0567], ["Si", 0.8332, 0.4998, 0.0574], ["Si", 0.0002, 0.8338, 0.0578], ["Si", 0.0004, 0.3336, 0.0575], ["C", 0.1667, 0.5, 0.0719], ["C", 0.3333, 0.8333, 0.0719], ["C", 0.1667, 1.0, 0.0719], ["C", 0.3333, 0.3333, 0.0719], ["C", 0.5, 0.6667, 0.0719], ["C", 0.5, 0.1667, 0.0719], ["C", 0.6667, 0.5, 0.0719], ["C", 0.8333, 0.8333, 0.0719], ["C", 0.6667, 1.0, 0.0719], ["C", 0.8333, 0.3333, 0.0719], ["C", 0.0, 0.6667, 0.0719], ["C", 0.0, 0.1667, 0.0719], ["Si", 0.1667, 0.5, 0.1152], ["Si", 0.3333, 0.8333, 0.1152], ["Si", 0.1667, 1.0, 0.1152], ["Si", 0.3333, 0.3333, 0.1152], ["Si", 0.5, 0.6667, 0.1152], ["Si", 0.5, 0.1667, 0.1152], ["Si", 0.6667, 0.5, 0.1152], ["Si", 0.8333, 0.8333, 0.1152], ["Si", 0.6667, 1.0, 0.1152], ["Si", 0.8333, 0.3333, 0.1152], ["Si", 0.0, 0.6667, 0.1152], ["Si", 0.0, 0.1667, 0.1152], ["C", 0.1667, 0.6667, 0.1297], ["C", 0.3333, 0.0, 0.1297], ["C", 0.1667, 0.1667, 0.1297], ["C", 0.3333, 0.5, 0.1297], ["C", 0.5, 0.8333, 0.1297], ["C", 0.5, 0.3333, 0.1297], ["C", 0.6667, 0.6667, 0.1297], ["C", 0.8333, 0.0, 0.1297], ["C", 0.6667, 0.1667, 0.1297], ["C", 0.8333, 0.5, 0.1297], ["C", 0.0, 0.8333, 0.1297], ["C", 0.0, 0.3333, 0.1297], ["Si", 0.1667, 0.6667, 0.1729], ["Si", 0.3333, 0.0, 0.1729], ["Si", 0.1667, 0.1667, 0.1729], ["Si", 0.3333, 0.5, 0.1729], ["Si", 0.5, 0.8333, 0.1729], ["Si", 0.5, 0.3333, 0.1729], ["Si", 0.6667, 0.6667, 0.1729], ["Si", 0.8333, 0.0, 0.1729], ["Si", 0.6667, 0.1667, 0.1729], ["Si", 0.8333, 0.5, 0.1729], ["Si", 0.0, 0.8333, 0.1729], ["Si", 0.0, 0.3333, 0.1729], ["C", 1.0, 0.5, 0.1871], ["C", 0.1667, 0.8333, 0.1871], ["C", 0.0, 0.0, 0.1871], ["C", 0.1667, 0.3333, 0.1871], ["C", 0.3333, 0.6667, 0.1871], ["C", 0.3333, 0.1667, 0.1871], ["C", 0.5, 0.5, 0.1871], ["C", 0.6667, 0.8333, 0.1871], ["C", 0.5, 1.0, 0.1871], ["C", 0.6667, 0.3333, 0.1871], ["C", 0.8333, 0.6667, 0.1871], ["C", 0.8333, 0.1667, 0.1871], ["Si", 1.0, 0.5, 0.2305], ["Si", 0.1667, 0.8333, 0.2305], ["Si", 0.0, 0.0, 0.2305], ["Si", 0.1667, 0.3333, 0.2305], ["Si", 0.3333, 0.6667, 0.2305], ["Si", 0.3333, 0.1667, 0.2305], ["Si", 0.5, 0.5, 0.2305], ["Si", 0.6667, 0.8333, 0.2305], ["Si", 0.5, 1.0, 0.2305], ["Si", 0.6667, 0.3333, 0.2305], ["Si", 0.8333, 0.6667, 0.2305], ["Si", 0.8333, 0.1667, 0.2305], ["C", 0.1667, 0.6667, 0.2449], ["C", 0.3333, 0.0, 0.2449], ["C", 0.1667, 0.1667, 0.2449], ["C", 0.3333, 0.5, 0.2449], ["C", 0.5, 0.8333, 0.2449], ["C", 0.5, 0.3333, 0.2449], ["C", 0.6667, 0.6667, 0.2449], ["C", 0.8333, 0.0, 0.2449], ["C", 0.6667, 0.1667, 0.2449], ["C", 0.8333, 0.5, 0.2449], ["C", 0.0, 0.8333, 0.2449], ["C", 0.0, 0.3333, 0.2449], ["H", 0.1667, 0.6667, 0.2694], ["H", 0.3333, 0.0, 0.2694], ["H", 0.1667, 0.1667, 0.2694], ["H", 0.3333, 0.5, 0.2694], ["H", 0.5, 0.8333, 0.2694], ["H", 0.5, 0.3333, 0.2694], ["H", 0.6667, 0.6667, 0.2694], ["H", 0.8333, 0.0, 0.2694], ["H", 0.6667, 0.1667, 0.2694], ["H", 0.8333, 0.5, 0.2694], ["H", 0.0, 0.8333, 0.2694], ["H", 0.0, 0.3333, 0.2694], ["Zr", 0.8648, 0.2544, 0.7556], ["Ga", 0.1405, 0.6668, 0.8067], ["O", 0.7533, 0.0813, 0.7205], ["O", 0.9014, 0.8767, 0.905], ["O", 0.6866, 0.8502, 0.9621], ["O", 0.162, 0.1878, 0.7153], ["O", 0.5253, 0.1562, 0.9138], ["O", 0.32, 0.6762, 0.6618], ["O", 0.0042, 0.0077, 0.9633], ["O", 0.9901, 0.1795, 0.9118], ["O", 0.1267, 0.4612, 0.8995], ["Ga", 0.0588, 0.1516, 0.7857], ["O", 0.8588, 0.4092, 0.7867], ["Zr", 0.8106, 0.5542, 0.7664], ["O", 0.1705, 0.9807, 0.8466], ["O", 0.8782, 0.2193, 0.8564], ["Ga", 0.8949, 0.3528, 0.8263], ["O", 0.6703, 0.0049, 0.9072], ["O", 0.4709, 0.8927, 0.7174], ["O", 0.8024, 0.3536, 0.7222], ["O", 0.481, 0.4863, 0.9609], ["O", 0.918, 0.7426, 0.8477], ["Zr", 0.2466, 0.648, 0.8759], ["O", 0.1963, 0.3154, 0.8483], ["O", 0.5281, 0.2269, 0.7112], ["O", 0.8381, 0.3334, 0.9149], ["O", 0.0358, 0.6306, 0.7246], ["Ga", 0.9811, 0.4595, 0.7025], ["O", 0.4326, 0.5403, 0.7856], ["O", 0.4827, 0.0166, 0.8664], ["Ga", 0.4675, 0.76, 0.6882], ["O", 0.4847, 0.9813, 0.9618], ["O", 0.5965, 0.5694, 0.8471], ["O", 0.3735, 0.4273, 0.907], ["O", 0.415, 0.7153, 0.9038], ["O", 0.1659, 0.3377, 0.6668], ["O", 0.0443, 0.343, 0.7205], ["O", 0.9325, 0.0984, 0.7534], ["Zr", 0.4722, 0.3068, 0.9249], ["Zr", 0.6149, 0.4459, 0.6949], ["Ga", 0.4538, 0.9291, 0.8244], ["O", 0.8219, 0.6499, 0.6658], ["O", 0.0788, 0.5127, 0.8351], ["Zr", 0.303, 0.1142, 0.7119], ["O", 0.1317, 0.8217, 0.6643], ["Ga", 0.0561, 0.284, 0.8766], ["O", 0.5865, 0.8709, 0.8242], ["O", 0.6392, 0.8215, 0.6671], ["O", 0.9692, 0.9634, 0.796], ["O", 0.9392, 0.633, 0.8974], ["Ga", 0.9983, 0.3307, 0.9377], ["Zr", 0.76, 0.5493, 0.8661], ["O", 0.2351, 0.8113, 0.8979], ["Zr", 0.6497, 0.1498, 0.6918], ["Ga", 0.3957, 0.4333, 0.8644], ["O", 0.2114, 0.0511, 0.9072], ["Ga", 0.2489, 0.4068, 0.7054], ["O", 0.3301, 0.1584, 0.666], ["O", 0.368, 0.5862, 0.8424], ["O", 0.9954, 0.5063, 0.6638], ["O", 0.1678, 0.8536, 0.9621], ["Zr", 0.2282, 0.4539, 0.808], ["O", 0.4478, 0.1, 0.8157], ["O", 0.6761, 0.3335, 0.6635], ["Ga", 0.1686, 0.0144, 0.9469], ["O", 0.4405, 0.2841, 0.8709], ["Zr", 0.7009, 0.1879, 0.8857], ["O", 0.1923, 0.5836, 0.7761], ["Zr", 0.2603, 0.746, 0.7397], ["O", 0.2689, 0.7831, 0.8354], ["O", 0.7652, 0.6952, 0.7864], ["O", 0.3348, 0.1769, 0.963], ["O", 0.6509, 0.8332, 0.7665], ["O", 0.7531, 0.3723, 0.8496], ["Ga", 0.3698, 0.1048, 0.8549], ["O", 0.6497, 0.1314, 0.7699], ["O", 0.5086, 0.4965, 0.6646], ["O", 0.2015, 0.901, 0.722], ["O", 0.7658, 0.5949, 0.7239], ["O", 0.9886, 0.485, 0.9622], ["Zr", 0.0626, 0.8571, 0.8869], ["O", 0.6542, 0.3548, 0.9614], ["Ga", 0.4179, 0.3743, 0.7629], ["Zr", 0.9528, 0.0984, 0.7014], ["O", 0.3575, 0.1657, 0.758], ["O", 0.0332, 0.733, 0.788], ["O", 0.986, 0.9879, 0.6665], ["O", 0.8569, 0.1668, 0.9623], ["O", 0.9152, 0.8921, 0.722], ["Zr", 0.9859, 0.7704, 0.6977], ["O", 0.3418, 0.6715, 0.9615], ["O", 0.2425, 0.2918, 0.7855], ["O", 0.5992, 0.3925, 0.7752], ["O", 0.4234, 0.4105, 0.7209], ["O", 0.172, 0.3663, 0.9606], ["Zr", 0.8315, 0.9824, 0.9306], ["O", 0.663, 0.4726, 0.9074], ["O", 0.9964, 0.2822, 0.7974], ["O", 0.8358, 0.1678, 0.666], ["O", 0.3236, 0.6097, 0.7171], ["Ga", 0.8385, 0.8792, 0.761], ["Zr", 0.4457, 0.9179, 0.9186], ["Ga", 0.0339, 0.8619, 0.8173], ["O", 0.8458, 0.6676, 0.9633], ["Ga", 0.3548, 0.5357, 0.9381], ["O", 0.3915, 0.8691, 0.7752], ["Zr", 0.839, 0.5162, 0.9358], ["Ga", 0.5146, 0.1873, 0.779], ["O", 0.5091, 0.0053, 0.6628], ["Zr", 0.5862, 0.6973, 0.8108], ["Ga", 0.5734, 0.9419, 0.7547]]}, "structure_after_r2scan": {"lattice_angstrom": [[9.228, 5.328, 0.0], [-9.228, 5.328, 0.0], [0.0, 0.0, 43.698]], "sites_fractional": [["Si", 0.9992, 0.5014, 0.6278], ["Si", 0.1614, 0.8322, 0.6273], ["Si", 0.9973, 0.998, 0.6272], ["Si", 0.1693, 0.3352, 0.6291], ["Si", 0.3297, 0.6684, 0.6255], ["Si", 0.3333, 0.1651, 0.6285], ["Si", 0.5005, 0.4995, 0.627], ["Si", 0.6604, 0.8296, 0.6287], ["Si", 0.4985, 0.9984, 0.6258], ["Si", 0.6685, 0.3321, 0.6256], ["Si", 0.8308, 0.6648, 0.6271], ["Si", 0.8357, 0.1668, 0.6275], ["C", 0.1625, 0.6665, 0.6124], ["C", 0.3308, 0.9983, 0.6133], ["C", 0.1663, 0.1667, 0.6141], ["C", 0.3335, 0.5002, 0.6134], ["C", 0.499, 0.833, 0.612], ["C", 0.4998, 0.3318, 0.6131], ["C", 0.6656, 0.6668, 0.6132], ["C", 0.8299, 0.9977, 0.6139], ["C", 0.6683, 0.1657, 0.6125], ["C", 0.8332, 0.4998, 0.6125], ["C", 0.9964, 0.8323, 0.6126], ["C", 0.0016, 0.3345, 0.6142], ["Si", 0.1655, 0.6666, 0.5695], ["Si", 0.3324, 0.9994, 0.5698], ["Si", 0.1668, 0.1668, 0.5703], ["Si", 0.3332, 0.4995, 0.5699], ["Si", 0.5002, 0.8333, 0.5693], ["Si", 0.4997, 0.3329, 0.5697], ["Si", 0.6666, 0.667, 0.5698], ["Si", 0.8322, 0.9992, 0.57], ["Si", 0.6673, 0.1665, 0.5694], ["Si", 0.8336, 0.5002, 0.5694], ["Si", 0.9991, 0.833, 0.5696], ["Si", 0.0005, 0.3337, 0.5702], ["C", 0.1667, 0.5, 0.5552], ["C", 0.3333, 0.8333, 0.5552], ["C", 0.1667, 1.0, 0.5552], ["C", 0.3333, 0.3333, 0.5552], ["C", 0.5, 0.6667, 0.5552], ["C", 0.5, 0.1667, 0.5552], ["C", 0.6667, 0.5, 0.5552], ["C", 0.8333, 0.8333, 0.5552], ["C", 0.6667, 1.0, 0.5552], ["C", 0.8333, 0.3333, 0.5552], ["C", 0.0, 0.6667, 0.5552], ["C", 0.0, 0.1667, 0.5552], ["Si", 0.1667, 0.5, 0.5119], ["Si", 0.3333, 0.8333, 0.5119], ["Si", 0.1667, 1.0, 0.5119], ["Si", 0.3333, 0.3333, 0.5119], ["Si", 0.5, 0.6667, 0.5119], ["Si", 0.5, 0.1667, 0.5119], ["Si", 0.6667, 0.5, 0.5119], ["Si", 0.8333, 0.8333, 0.5119], ["Si", 0.6667, 1.0, 0.5119], ["Si", 0.8333, 0.3333, 0.5119], ["Si", 0.0, 0.6667, 0.5119], ["Si", 0.0, 0.1667, 0.5119], ["C", 0.1667, 0.6667, 0.4975], ["C", 0.3333, 0.0, 0.4975], ["C", 0.1667, 0.1667, 0.4975], ["C", 0.3333, 0.5, 0.4975], ["C", 0.5, 0.8333, 0.4975], ["C", 0.5, 0.3333, 0.4975], ["C", 0.6667, 0.6667, 0.4975], ["C", 0.8333, 0.0, 0.4975], ["C", 0.6667, 0.1667, 0.4975], ["C", 0.8333, 0.5, 0.4975], ["C", 0.0, 0.8333, 0.4975], ["C", 0.0, 0.3333, 0.4975], ["Si", 0.1667, 0.6667, 0.4543], ["Si", 0.3333, 0.0, 0.4543], ["Si", 0.1667, 0.1667, 0.4543], ["Si", 0.3333, 0.5, 0.4543], ["Si", 0.5, 0.8333, 0.4543], ["Si", 0.5, 0.3333, 0.4543], ["Si", 0.6667, 0.6667, 0.4543], ["Si", 0.8333, 0.0, 0.4543], ["Si", 0.6667, 0.1667, 0.4543], ["Si", 0.8333, 0.5, 0.4543], ["Si", 0.0, 0.8333, 0.4543], ["Si", 0.0, 0.3333, 0.4543], ["C", 1.0, 0.5, 0.44], ["C", 0.1667, 0.8333, 0.44], ["C", 0.0, 0.0, 0.44], ["C", 0.1667, 0.3333, 0.44], ["C", 0.3333, 0.6667, 0.44], ["C", 0.3333, 0.1667, 0.44], ["C", 0.5, 0.5, 0.44], ["C", 0.6667, 0.8333, 0.44], ["C", 0.5, 1.0, 0.44], ["C", 0.6667, 0.3333, 0.44], ["C", 0.8333, 0.6667, 0.44], ["C", 0.8333, 0.1667, 0.44], ["Si", 1.0, 0.5, 0.3966], ["Si", 0.1667, 0.8333, 0.3966], ["Si", 0.0, 0.0, 0.3966], ["Si", 0.1667, 0.3333, 0.3966], ["Si", 0.3333, 0.6667, 0.3966], ["Si", 0.3333, 0.1667, 0.3966], ["Si", 0.5, 0.5, 0.3966], ["Si", 0.6667, 0.8333, 0.3966], ["Si", 0.5, 1.0, 0.3966], ["Si", 0.6667, 0.3333, 0.3966], ["Si", 0.8333, 0.6667, 0.3966], ["Si", 0.8333, 0.1667, 0.3966], ["C", 0.1667, 0.6667, 0.3822], ["C", 0.3333, 0.0, 0.3822], ["C", 0.1667, 0.1667, 0.3822], ["C", 0.3333, 0.5, 0.3822], ["C", 0.5, 0.8333, 0.3822], ["C", 0.5, 0.3333, 0.3822], ["C", 0.6667, 0.6667, 0.3822], ["C", 0.8333, 0.0, 0.3822], ["C", 0.6667, 0.1667, 0.3822], ["C", 0.8333, 0.5, 0.3822], ["C", 0.0, 0.8333, 0.3822], ["C", 0.0, 0.3333, 0.3822], ["H", 0.1667, 0.6667, 0.3577], ["H", 0.3333, 0.0, 0.3577], ["H", 0.1667, 0.1667, 0.3577], ["H", 0.3333, 0.5, 0.3577], ["H", 0.5, 0.8333, 0.3577], ["H", 0.5, 0.3333, 0.3577], ["H", 0.6667, 0.6667, 0.3577], ["H", 0.8333, 0.0, 0.3577], ["H", 0.6667, 0.1667, 0.3577], ["H", 0.8333, 0.5, 0.3577], ["H", 0.0, 0.8333, 0.3577], ["H", 0.0, 0.3333, 0.3577], ["Si", 0.9995, 0.4967, 0.0001], ["Si", 0.167, 0.8339, 0.9999], ["Si", 0.9995, 0.9997, 0.0017], ["Si", 0.169, 0.3396, 0.9986], ["Si", 0.3376, 0.67, 0.999], ["Si", 0.3366, 0.1695, 0.0013], ["Si", 0.4994, 0.4993, 0.9989], ["Si", 0.6682, 0.8334, 0.9996], ["Si", 0.4992, 0.9973, 0.0006], ["Si", 0.6635, 0.3328, 0.9991], ["Si", 0.835, 0.6664, 0.0], ["Si", 0.8366, 0.1645, 0.9996], ["C", 0.1676, 0.6664, 0.0129], ["C", 0.3339, 0.0009, 0.0148], ["C", 0.168, 0.1702, 0.0135], ["C", 0.3349, 0.5023, 0.0137], ["C", 0.5018, 0.8331, 0.0146], ["C", 0.5007, 0.3348, 0.0146], ["C", 0.6668, 0.6656, 0.0134], ["C", 0.8335, 0.9989, 0.015], ["C", 0.6681, 0.1669, 0.0128], ["C", 0.8331, 0.498, 0.0141], ["C", 0.0007, 0.8334, 0.0148], ["C", 0.0013, 0.3326, 0.0143], ["Si", 0.1669, 0.6666, 0.0571], ["Si", 0.3333, 0.0, 0.0577], ["Si", 0.1669, 0.1678, 0.0574], ["Si", 0.3335, 0.5005, 0.0572], ["Si", 0.5003, 0.8328, 0.0575], ["Si", 0.5003, 0.3338, 0.0577], ["Si", 0.6663, 0.6663, 0.0571], ["Si", 0.833, 0.9995, 0.0578], ["Si", 0.6671, 0.1669, 0.057], ["Si", 0.833, 0.4992, 0.0574], ["Si", 0.9999, 0.833, 0.0578], ["Si", 0.0003, 0.3331, 0.0575], ["C", 0.1667, 0.5, 0.0719], ["C", 0.3333, 0.8333, 0.0719], ["C", 0.1667, 1.0, 0.0719], ["C", 0.3333, 0.3333, 0.0719], ["C", 0.5, 0.6667, 0.0719], ["C", 0.5, 0.1667, 0.0719], ["C", 0.6667, 0.5, 0.0719], ["C", 0.8333, 0.8333, 0.0719], ["C", 0.6667, 1.0, 0.0719], ["C", 0.8333, 0.3333, 0.0719], ["C", 0.0, 0.6667, 0.0719], ["C", 0.0, 0.1667, 0.0719], ["Si", 0.1667, 0.5, 0.1152], ["Si", 0.3333, 0.8333, 0.1152], ["Si", 0.1667, 1.0, 0.1152], ["Si", 0.3333, 0.3333, 0.1152], ["Si", 0.5, 0.6667, 0.1152], ["Si", 0.5, 0.1667, 0.1152], ["Si", 0.6667, 0.5, 0.1152], ["Si", 0.8333, 0.8333, 0.1152], ["Si", 0.6667, 1.0, 0.1152], ["Si", 0.8333, 0.3333, 0.1152], ["Si", 0.0, 0.6667, 0.1152], ["Si", 0.0, 0.1667, 0.1152], ["C", 0.1667, 0.6667, 0.1297], ["C", 0.3333, 0.0, 0.1297], ["C", 0.1667, 0.1667, 0.1297], ["C", 0.3333, 0.5, 0.1297], ["C", 0.5, 0.8333, 0.1297], ["C", 0.5, 0.3333, 0.1297], ["C", 0.6667, 0.6667, 0.1297], ["C", 0.8333, 0.0, 0.1297], ["C", 0.6667, 0.1667, 0.1297], ["C", 0.8333, 0.5, 0.1297], ["C", 0.0, 0.8333, 0.1297], ["C", 0.0, 0.3333, 0.1297], ["Si", 0.1667, 0.6667, 0.1729], ["Si", 0.3333, 0.0, 0.1729], ["Si", 0.1667, 0.1667, 0.1729], ["Si", 0.3333, 0.5, 0.1729], ["Si", 0.5, 0.8333, 0.1729], ["Si", 0.5, 0.3333, 0.1729], ["Si", 0.6667, 0.6667, 0.1729], ["Si", 0.8333, 0.0, 0.1729], ["Si", 0.6667, 0.1667, 0.1729], ["Si", 0.8333, 0.5, 0.1729], ["Si", 0.0, 0.8333, 0.1729], ["Si", 0.0, 0.3333, 0.1729], ["C", 1.0, 0.5, 0.1871], ["C", 0.1667, 0.8333, 0.1871], ["C", 0.0, 0.0, 0.1871], ["C", 0.1667, 0.3333, 0.1871], ["C", 0.3333, 0.6667, 0.1871], ["C", 0.3333, 0.1667, 0.1871], ["C", 0.5, 0.5, 0.1871], ["C", 0.6667, 0.8333, 0.1871], ["C", 0.5, 1.0, 0.1871], ["C", 0.6667, 0.3333, 0.1871], ["C", 0.8333, 0.6667, 0.1871], ["C", 0.8333, 0.1667, 0.1871], ["Si", 1.0, 0.5, 0.2305], ["Si", 0.1667, 0.8333, 0.2305], ["Si", 0.0, 0.0, 0.2305], ["Si", 0.1667, 0.3333, 0.2305], ["Si", 0.3333, 0.6667, 0.2305], ["Si", 0.3333, 0.1667, 0.2305], ["Si", 0.5, 0.5, 0.2305], ["Si", 0.6667, 0.8333, 0.2305], ["Si", 0.5, 1.0, 0.2305], ["Si", 0.6667, 0.3333, 0.2305], ["Si", 0.8333, 0.6667, 0.2305], ["Si", 0.8333, 0.1667, 0.2305], ["C", 0.1667, 0.6667, 0.2449], ["C", 0.3333, 0.0, 0.2449], ["C", 0.1667, 0.1667, 0.2449], ["C", 0.3333, 0.5, 0.2449], ["C", 0.5, 0.8333, 0.2449], ["C", 0.5, 0.3333, 0.2449], ["C", 0.6667, 0.6667, 0.2449], ["C", 0.8333, 0.0, 0.2449], ["C", 0.6667, 0.1667, 0.2449], ["C", 0.8333, 0.5, 0.2449], ["C", 0.0, 0.8333, 0.2449], ["C", 0.0, 0.3333, 0.2449], ["H", 0.1667, 0.6667, 0.2694], ["H", 0.3333, 0.0, 0.2694], ["H", 0.1667, 0.1667, 0.2694], ["H", 0.3333, 0.5, 0.2694], ["H", 0.5, 0.8333, 0.2694], ["H", 0.5, 0.3333, 0.2694], ["H", 0.6667, 0.6667, 0.2694], ["H", 0.8333, 0.0, 0.2694], ["H", 0.6667, 0.1667, 0.2694], ["H", 0.8333, 0.5, 0.2694], ["H", 0.0, 0.8333, 0.2694], ["H", 0.0, 0.3333, 0.2694], ["Zr", 0.8722, 0.2323, 0.7562], ["Ga", 0.1466, 0.6437, 0.8075], ["O", 0.7598, 0.0624, 0.7203], ["O", 0.9081, 0.8636, 0.9052], ["O", 0.6795, 0.8432, 0.9623], ["O", 0.1703, 0.1704, 0.7139], ["O", 0.5208, 0.1297, 0.9123], ["O", 0.3208, 0.6782, 0.6621], ["O", 0.0046, 0.9991, 0.9635], ["O", 0.9857, 0.1623, 0.9123], ["O", 0.1225, 0.4395, 0.8987], ["Ga", 0.0647, 0.1289, 0.7867], ["O", 0.8659, 0.3866, 0.7867], ["Zr", 0.8211, 0.5284, 0.764], ["O", 0.1798, 0.9598, 0.8473], ["O", 0.8764, 0.1951, 0.8568], ["Ga", 0.8978, 0.331, 0.827], ["O", 0.6609, 0.9734, 0.9086], ["O", 0.4773, 0.8745, 0.7175], ["O", 0.8098, 0.3327, 0.7233], ["O", 0.4839, 0.4849, 0.9614], ["O", 0.9268, 0.7257, 0.8482], ["Zr", 0.2509, 0.6255, 0.8759], ["O", 0.193, 0.2859, 0.8485], ["O", 0.5307, 0.2119, 0.7109], ["O", 0.8334, 0.318, 0.915], ["O", 0.0367, 0.6043, 0.7267], ["Ga", 0.9855, 0.438, 0.702], ["O", 0.4399, 0.518, 0.7867], ["O", 0.5109, 0.0196, 0.8592], ["Ga", 0.4708, 0.7454, 0.6876], ["O", 0.486, 0.9801, 0.9638], ["O", 0.606, 0.5518, 0.8462], ["O", 0.3666, 0.3926, 0.9076], ["O", 0.4122, 0.671, 0.9062], ["O", 0.1682, 0.3362, 0.6667], ["O", 0.0494, 0.3236, 0.7207], ["O", 0.942, 0.0779, 0.7535], ["Zr", 0.4737, 0.2807, 0.9239], ["Zr", 0.6065, 0.4305, 0.6941], ["Ga", 0.4598, 0.9082, 0.8207], ["O", 0.827, 0.6536, 0.6649], ["O", 0.0833, 0.4906, 0.8358], ["Zr", 0.304, 0.0872, 0.7097], ["O", 0.1394, 0.8312, 0.6645], ["Ga", 0.0549, 0.261, 0.8765], ["O", 0.5874, 0.841, 0.8222], ["O", 0.6432, 0.821, 0.6665], ["O", 0.9781, 0.9398, 0.7958], ["O", 0.946, 0.62, 0.8985], ["Ga", 0.9937, 0.3191, 0.937], ["Zr", 0.7654, 0.5311, 0.8658], ["O", 0.2568, 0.7967, 0.8991], ["Zr", 0.6571, 0.1389, 0.6921], ["Ga", 0.3941, 0.407, 0.8652], ["O", 0.2119, 0.0352, 0.9078], ["Ga", 0.2544, 0.3903, 0.7051], ["O", 0.3412, 0.1656, 0.6657], ["O", 0.3665, 0.5557, 0.845], ["O", 0.9967, 0.5156, 0.6655], ["O", 0.1689, 0.8452, 0.9625], ["Zr", 0.2344, 0.4312, 0.8089], ["O", 0.4285, 0.0678, 0.8103], ["O", 0.6776, 0.328, 0.6637], ["Ga", 0.1698, 0.0053, 0.9475], ["O", 0.446, 0.2643, 0.8689], ["Zr", 0.6938, 0.1566, 0.8862], ["O", 0.2014, 0.5618, 0.7773], ["Zr", 0.2664, 0.7253, 0.7404], ["O", 0.2792, 0.7611, 0.8357], ["O", 0.7766, 0.6716, 0.7837], ["O", 0.3349, 0.1698, 0.9629], ["O", 0.665, 0.8136, 0.765], ["O", 0.76, 0.357, 0.8492], ["Ga", 0.3825, 0.0903, 0.8507], ["O", 0.6553, 0.1091, 0.7697], ["O", 0.5089, 0.497, 0.6648], ["O", 0.2108, 0.8754, 0.7223], ["O", 0.7699, 0.5685, 0.7218], ["O", 0.9877, 0.4776, 0.9621], ["Zr", 0.0717, 0.8427, 0.8877], ["O", 0.6514, 0.3416, 0.9615], ["Ga", 0.4214, 0.3534, 0.7627], ["Zr", 0.9598, 0.0842, 0.7012], ["O", 0.3593, 0.1474, 0.755], ["O", 0.0425, 0.7114, 0.7886], ["O", 0.9874, 0.9922, 0.6647], ["O", 0.8585, 0.1582, 0.9625], ["O", 0.9306, 0.8724, 0.7208], ["Zr", 0.9888, 0.7397, 0.6971], ["O", 0.3516, 0.6757, 0.9609], ["O", 0.2495, 0.2691, 0.7868], ["O", 0.6053, 0.3708, 0.7733], ["O", 0.4285, 0.403, 0.7216], ["O", 0.1727, 0.3652, 0.9603], ["Zr", 0.8344, 0.9659, 0.9309], ["O", 0.6625, 0.4551, 0.9068], ["O", 0.0031, 0.26, 0.798], ["O", 0.8395, 0.1689, 0.6661], ["O", 0.3255, 0.5925, 0.7163], ["Ga", 0.8525, 0.8579, 0.7597], ["Zr", 0.4444, 0.8672, 0.9263], ["Ga", 0.0446, 0.8414, 0.8176], ["O", 0.8434, 0.6588, 0.963], ["Ga", 0.3548, 0.5168, 0.9378], ["O", 0.4043, 0.8458, 0.7751], ["Zr", 0.8359, 0.5036, 0.9361], ["Ga", 0.5177, 0.1657, 0.7758], ["O", 0.5096, 0.0047, 0.6633], ["Zr", 0.6034, 0.6771, 0.8092], ["Ga", 0.5858, 0.9209, 0.7536]]}, "definitions": "The barrier for holes is the channel's valence edge less the insulator's, and that for electrons is the insulator's conduction edge less the channel's. By our own rule, the glass's valence edge passes over one filled level for every 20 anions, which in oxides usually puts it 0.2 to 0.7 eV under the highest, and with nitrogen can put it further. Its conduction edge passes over up to as many empty levels that are spread over fewer than ten atoms.", "run_times": ["r²SCAN and HSE06 on the channel's crystal (8 atoms): 8 s on 16 vCPUs (Intel Xeon).", "melt, quench and vibrations of the glass with PET-MAD, 6 runs (110 atoms): 1,661 to 1,994 s each on 4 vCPUs (AMD EPYC).", "r²SCAN relaxation of the glass in the DFT code, 6 runs (110 atoms): 145 to 671 s each on 16 vCPUs (AMD EPYC, Intel Xeon).", "levels of the glass in the DFT code, once with HSE06 and twice with dielectric-dependent PBE0, 6 runs (110 atoms): 253 to 833 s each on 16 vCPUs (AMD EPYC, Intel Xeon).", "melt and quench of the insulator on the channel with PET-MAD, 10 runs (279 atoms): 617 to 3,251 s each on 16 vCPUs (AMD EPYC, Intel Xeon).", "r²SCAN relaxation of the stack in the DFT code, 10 runs (375 atoms): 192 to 665 s each on 16 vCPUs (AMD EPYC, Intel Xeon)."]}